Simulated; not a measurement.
{"formula": "Sr2CaAg2", "space_group": "P4/mbm", "property": "optical response and colour of a metal", "method": {"name": "r²SCAN", "program": "dft", "known_error": "In our tests on 21 metals, its reflectance near 633 nm missed the measured one by 4 percentage points in the median, but by 19 to 28 in copper, TiN and AuAl₂, and in an earlier test by 38 in VN."}, "notes": ["The spectrum is that of independent particles, without local fields or spin–orbit coupling. The free electrons' damping isn't calculated, but taken as 0.1 eV. The transitions between bands are smeared by 0.1 eV, and their lifetimes, which would smooth peaks and dips, are left out.", "A reflectance is a flat surface's at normal incidence, and the colour is that of its mirror reflection in daylight. They and ε are means over polarisations. The film is free-standing and has that mean ε, and the sunlight is AM1.5G. The sphere is far smaller than the wavelength, and a value for a range is a mean over photon energy.", "r²SCAN puts the filled d bands of Ag too high, so any transitions from them begin too low, in a true metal by some tenths of an eV.", "The lowest plasmon is taken as the first energy at which ε₁ rises through zero with an ε₂ under 2, or under 5 if that zero is sharp. The strongest peak of energy loss can lie far higher."], "structure": {"cell": {"a": 8.428, "c": 4.621}, "sites": [["Sr", "4g", 0.1692, 0.6692, 0], ["Ca", "2b", 0, 0, 0.5], ["Ag", "4h", 0.378, 0.878, 0.5]], "relaxed_in": "r²SCAN", "starting_structure": "a calculated one from the Open Quantum Materials Database"}, "values": {"unscreened_plasma_energy_of_free_electrons_eV": 3.08, "polarisation_of_plasmon_and_onset": "none, as they are those of the mean ε", "lowest_plasmon_eV": 4.44, "interband_onset_eV": null, "width_of_clear_window_above_plasmon_eV": 0.0, "reflectance_percent": {"450 nm": 61, "550 nm": 63, "633 nm": 72, "650 nm": 73}, "permittivity_at_633_nm": {"ε1": -9.8, "ε2": 6.7}, "interband_ε2": {"0.5 eV": 73, "0.75 eV": 53, "1 eV": 38, "1.25 eV": 24, "1.5 eV": 15, "2 eV": 6.2, "3 eV": 3.1, "5 eV": 2.1}, "plasmonic_quality_−ε1/ε2_at_633_nm": 1.5, "colour_CIELAB": {"L*": 84, "a*": 3, "b*": 3, "C*": 4}, "sunlight_absorbed_by_an_opaque_piece_percent": 30, "daylight_through_a_10_nm_film_percent": 50, "width_of_hyperbolic_range_eV": 0.0, "absorption_of_a_small_sphere_in_water_um2_per_um3": {"400 to 700 nm": 49, "700 to 1350 nm": 5.1}, "mean_interband_ε2_from_800_to_2500_nm": 39}, "ground_state": {"method": "r²SCAN", "program": "dft", "energy_above_hull_meV_per_atom": 4, "magnetic_order": "none"}, "notes_on_the_results": {"notes": ["With the transitions between bands, the lowest plasmon lies at 4.44 eV, where the mean ε₁ rises through zero and ε₂, with the free electrons' part, is 1.6. By axis, the lowest plasmons are: 4.45 eV across c and 4.44 eV along c.", "Up to 8 eV, the mean ε₂ of the transitions between bands has a local peak of 3.1 at 5.6 eV. It is already over 1 at 0.3 eV, the lowest energy that is looked at, so no onset is given. It is over 1 at the plasmon, so no clear window, in which it would stay under 1, opens there.", "At 633 nm, depending on the polarisation, it reflects 74% across c and 67% along c, a contrast of 8 points by the unrounded values.", "Between 0.5 and 5 eV, a small sphere of it in water absorbs with its most prominent peak at 3.60 eV, where its cross-section for each volume is 147 μm² per μm³ and ε is −2.7 + 1.7i for the polarisation that absorbs most. The sphere's plasmon needs ε₁ near −3.5 and a small ε₂.", "From 7.36 eV to 7.53 eV, ε₁ is negative for one polarisation and positive for another, and that is the widest of several such stretches. But to count as hyperbolic it has to be larger in size than ε₂ in both, and no such range is 0.05 eV wide. Within that stretch it comes nearest at 7.44 eV, where ε is 0.07 + 1.6i across c and −0.23 + 1.4i along c."]}, "run_times": {"this_property": ["r²SCAN single point with independent-particle optics (10 atoms, 180 k-points, 45-point k-mesh for the optics, 187 bands, k·p interpolation between the k-points): 82 s on 4 vCPUs (AMD EPYC)."]}}